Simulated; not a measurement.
{"material": "amorphous SiO₂/largely crystalline HfO₂ with an oxide layer of 75% W and 25% Nb", "family": "dipole layers between amorphous silica and largely crystalline hafnia", "design": {"dopant": "W", "codopant": "Nb", "share": 25}, "added_cations_1e14_per_cm2": {"Nb": 1.81, "W": 5.44}, "method": "Learned potentials made this structure. NEP89 quenched the two films, and PET-MAD relaxed them, and then, with every mass set to 25 u, melted the middle of the stack at 5000 K, held it at 3200 K for 4.5 ps, cooled it to 1400 K in 9 ps and then to 100 K, and relaxed it. r²SCAN at 500 eV (PAW, Γ point, dipole correction) then relaxed it for up to 12 steps, towards 0.12 eV/Å. Atoms tagged 0 stayed where the potentials put them, and those tagged 2 moved as one body. The undoped stacks' and crystalline oxides' values were calculated beforehand in the DFT code, with the same PAW files. A threshold shift is the vacuum step of a blank, which is the same stack with a layer of HfO₂, less this stack's.", "check_against_measurements": "This method missed its check: for six elements, differences between mean shifts were 0.32 V off, where 0.25 was allowed and predicting no change gives 0.44. That supports a large change's direction, and not its size. The other quantities are unchecked. No measured shift was compared for Nb. No measured shift was compared for W.", "limits": "There is no silicon channel, gate metal or fixed charge, and the layer was put at the interface by hand. The potentials have no explicit long-range electrostatics. PET-MAD's energies favour large dipoles more than r²SCAN's do, so it probably exaggerates differences between layers. The slab's free faces can set its gap. The melt's height is fixed by an assumed volume for each oxide, which the added thickness mostly repeats.", "note": "This is one small glass. Its step scatters from glass to glass by 0.6 to 1.2 V, depending on the layer, so only the mean of many is a prediction. A state's shares are as the DFT code divides it among the atoms, and another division would give other shares.", "zero_of_the_shifts": "The blank only adds HfO₂ to HfO₂, which should shift nothing, yet its vacuum step lies 0.26 ± 0.05 V from that of the stack with no layer, for an unknown cause. So the zero of these shifts is unsure by about that much, and those from the blank were mostly more negative than the measured ones. This layer's mean shift is negative from the blank and positive from the stack with no layer, so the calculation doesn't show which way it moves a threshold.", "threshold_shift_of_all_cells_V": {"mean": -0.154, "standard_error": 0.077, "cells": 127, "mean_from_the_stack_with_no_layer": 0.11}, "r2SCAN": {"vacuum_step_hafnia_less_silica_eV": -1.662, "slab_gap_eV": 3.08, "highest_filled_state_shares": {"O": 0.94, "Si": 0.0, "Hf": 0.03, "W": 0.02, "Nb": 0.0}, "lowest_empty_state_shares": {"O": 0.37, "Si": 0.0, "Hf": 0.03, "W": 0.55, "Nb": 0.06}, "threshold_shift_V": -0.028, "largest_force_left_eV_per_angstrom": 0.138, "dopants": {"Nb": {"effective_coordination_number": 5.28, "oxygen_bond_angstrom": 1.955, "share_of_its_oxygens_on_Si": 0.1, "share_of_its_oxygens_on_Hf": 0.1}, "W": {"effective_coordination_number": 4.41, "oxygen_bond_angstrom": 1.835, "share_of_its_oxygens_on_Si": 0.04, "share_of_its_oxygens_on_Hf": 0.42}}, "Si_O_Si_bridges": 47, "oxygens_on_one_Si": 2, "O_O_bonds": 0}, "structure_from_the_learned_potentials": {"cell_angstrom": [10.5, 10.5, 30.0], "elements": "O O O O O O O O O Si O O Si Si O Si Si Si O O O O O O O Si O O O O O Si O O O O O O O O O O Si Si Si O Si O O O Si O O O Si Si O O Si Si Si O Si O Si Si O O Si O Si Si O Hf O O O O O O O Hf Hf O O O Hf Hf O Hf O O O Hf Hf O Hf O O O Hf O O O O O O Hf O O O O Hf O O Hf O Hf Hf O O O O Hf O Hf O O O O O Hf O Hf Hf O Hf Hf O Hf O Hf O O O O O O O W O W O O Nb W O W O O O O W O O O O O Nb W O O O O O", "tags": "1001000100101011101011011101100011011110001100100000001011101111101100002221211212211121211222111111121212112122211111221221121112222212212221221111111111111111111111111111111", "positions_angstrom": [[2.444, 2.459, 10.172], [7.977, 2.748, 6.652], [0.426, 9.484, 7.234], [2.947, 9.21, 12.079], [2.584, 2.646, 5.525], [4.185, 0.449, 5.986], [9.515, 9.741, 5.048], [1.594, 5.581, 9.662], [2.039, 4.202, 7.551], [7.746, 1.691, 7.848], [0.289, 9.815, 11.973], [6.371, 1.012, 7.391], [2.628, 1.123, 9.255], [0.568, 9.525, 5.608], [5.682, 4.54, 12.763], [5.272, 4.997, 9.445], [1.391, 6.598, 10.895], [9.56, 9.828, 8.022], [6.404, 10.361, 10.198], [1.297, 8.131, 5.111], [8.574, 6.184, 9.886], [4.138, 0.599, 9.437], [8.597, 4.931, 5.411], [8.693, 8.278, 11.629], [7.56, 2.102, 9.406], [3.391, 3.225, 11.242], [0.085, 3.268, 6.023], [7.714, 6.091, 12.357], [5.786, 6.048, 10.551], [8.351, 9.051, 7.267], [9.152, 0.88, 7.852], [5.559, 10.349, 6.644], [4.21, 2.341, 12.341], [1.292, 8.095, 10.307], [2.138, 6.81, 7.286], [1.695, 0.043, 9.965], [9.588, 9.452, 9.562], [6.712, 2.183, 11.814], [2.518, 4.221, 12.235], [9.245, 4.48, 7.995], [2.243, 1.184, 7.677], [7.773, 6.522, 7.362], [8.894, 6.69, 11.396], [3.929, 7.921, 11.705], [9.147, 3.828, 6.486], [1.614, 5.299, 5.228], [5.676, 2.887, 12.814], [8.038, 7.598, 5.025], [1.598, 0.23, 5.275], [6.657, 4.666, 8.622], [1.607, 3.85, 6.033], [4.051, 5.562, 8.544], [10.165, 6.702, 6.391], [6.602, 9.758, 5.504], [7.259, 1.164, 10.701], [1.216, 6.734, 5.951], [2.67, 0.997, 16.484], [5.158, 7.286, 12.615], [5.078, 9.776, 9.451], [2.69, 1.112, 6.108], [6.096, 5.995, 12.143], [2.839, 6.686, 11.676], [9.389, 9.651, 11.156], [4.538, 8.489, 10.282], [1.626, 9.454, 11.139], [8.066, 5.465, 8.542], [4.587, 3.8, 10.288], [8.55, 0.493, 11.405], [8.619, 6.443, 5.989], [5.19, 9.317, 7.876], [2.451, 5.576, 8.299], [8.099, 9.102, 5.655], [5.568, 3.93, 23.158], [4.099, 7.431, 24.545], [2.803, 2.184, 24.92], [1.734, 0.384, 19.405], [5.245, 9.18, 24.97], [6.965, 5.724, 21.16], [0.144, 1.863, 17.56], [8.098, 3.932, 22.968], [6.972, 2.128, 21.298], [6.685, 5.68, 23.448], [1.434, 2.184, 23.445], [1.963, 2.16, 21.28], [9.499, 5.552, 20.735], [3.148, 5.54, 19.074], [1.435, 9.182, 23.443], [0.615, 5.818, 19.393], [10.496, 2.18, 24.972], [2.992, 0.274, 20.959], [1.54, 3.785, 16.356], [2.804, 9.185, 24.918], [2.802, 5.687, 24.919], [4.098, 0.43, 24.548], [8.238, 3.975, 20.886], [9.761, 7.421, 19.096], [2.899, 4.077, 20.823], [9.039, 6.342, 16.237], [1.326, 3.829, 19.479], [4.324, 5.543, 21.282], [5.611, 9.323, 19.616], [2.848, 7.432, 22.96], [4.143, 9.082, 21.059], [5.243, 5.68, 24.97], [7.041, 3.826, 19.32], [8.053, 5.683, 24.924], [4.652, 0.789, 20.052], [5.95, 2.113, 19.28], [0.318, 3.933, 23.158], [3.85, 3.616, 14.954], [0.319, 7.433, 23.157], [10.497, 9.182, 24.97], [9.349, 7.432, 24.55], [1.324, 9.258, 17.475], [9.471, 2.243, 20.716], [5.473, 5.349, 19.491], [1.594, 9.259, 21.356], [0.523, 9.092, 19.583], [4.097, 3.93, 24.548], [8.099, 0.432, 22.966], [6.926, 9.214, 21.318], [8.055, 2.184, 24.925], [8.1, 7.431, 22.966], [0.561, 2.017, 19.537], [1.676, 5.712, 21.307], [6.686, 2.182, 23.45], [1.215, 6.066, 17.306], [1.462, 2.539, 14.08], [7.417, 8.331, 19.029], [2.848, 0.433, 22.962], [5.57, 0.432, 23.158], [9.351, 0.431, 24.549], [0.32, 0.432, 23.154], [1.434, 5.684, 23.444], [3.298, 7.233, 20.838], [5.245, 2.181, 24.975], [6.686, 9.182, 23.448], [8.29, 0.361, 20.821], [5.572, 7.431, 23.157], [9.348, 3.932, 24.552], [8.054, 9.185, 24.923], [8.344, 7.44, 20.693], [2.846, 3.932, 22.964], [10.496, 5.682, 24.973], [7.039, 0.402, 19.27], [3.54, 7.625, 17.256], [4.506, 9.82, 17.887], [3.232, 9.198, 15.224], [5.014, 7.346, 19.56], [9.403, 0.288, 17.059], [7.977, 1.128, 16.755], [7.845, 7.384, 17.342], [0.619, 5.267, 14.525], [1.78, 7.551, 19.518], [2.181, 4.341, 14.137], [10.204, 4.875, 16.322], [10.405, 0.521, 15.503], [3.006, 9.62, 16.856], [9.475, 9.136, 21.018], [2.982, 5.862, 15.283], [8.956, 9.044, 16.964], [4.622, 4.87, 17.22], [3.082, 5.961, 17.089], [6.585, 7.854, 16.318], [9.653, 0.205, 19.034], [4.52, 3.443, 19.826], [5.626, 2.374, 17.264], [7.087, 6.037, 18.254], [1.201, 1.951, 15.845], [5.478, 3.484, 15.844], [6.71, 4.654, 15.717], [9.528, 3.435, 15.649], [6.021, 2.45, 14.345], [9.855, 4.616, 18.085], [10.476, 6.283, 11.672]]}, "structure_after_r2SCAN": {"cell_angstrom": [10.5, 10.5, 30.0], "elements": "O O O O O O O O O Si O O Si Si O Si Si Si O O O O O O O Si O O O O O Si O O O O O O O O O O Si Si Si O Si O O O Si O O O Si Si O O Si Si Si O Si O Si Si O O Si O Si Si O Hf O O O O O O O Hf Hf O O O Hf Hf O Hf O O O Hf Hf O Hf O O O Hf O O O O O O Hf O O O O Hf O O Hf O Hf Hf O O O O Hf O Hf O O O O O Hf O Hf Hf O Hf Hf O Hf O Hf O O O O O O O W O W O O Nb W O W O O O O W O O O O O Nb W O O O O O", "tags": "1001000100101011101011011101100011011110001100100000001011101111101100002221211212211121211222111111121212112122211111221221121112222212212221221111111111111111111111111111111", "positions_angstrom": [[2.384, 2.448, 10.065], [7.977, 2.748, 6.652], [0.426, 9.484, 7.234], [2.935, 9.162, 12.081], [2.584, 2.646, 5.525], [4.185, 0.449, 5.986], [9.515, 9.741, 5.048], [1.572, 5.57, 9.645], [2.039, 4.202, 7.551], [7.746, 1.691, 7.848], [0.275, 9.788, 11.982], [6.371, 1.012, 7.391], [2.612, 1.073, 9.24], [0.568, 9.525, 5.608], [5.643, 4.477, 12.77], [5.268, 4.98, 9.429], [1.371, 6.567, 10.89], [9.56, 9.828, 8.022], [6.407, 10.332, 10.181], [1.297, 8.131, 5.111], [8.554, 6.174, 9.895], [4.123, 0.566, 9.455], [8.597, 4.931, 5.411], [8.68, 8.253, 11.625], [7.56, 2.09, 9.407], [3.334, 3.192, 11.125], [0.085, 3.268, 6.023], [7.687, 6.054, 12.365], [5.756, 5.997, 10.573], [8.351, 9.051, 7.267], [9.152, 0.88, 7.852], [5.559, 10.349, 6.644], [4.13, 2.291, 12.214], [1.267, 8.068, 10.319], [2.138, 6.81, 7.286], [1.688, 0.009, 9.982], [9.59, 9.44, 9.561], [6.672, 2.148, 11.788], [2.396, 4.144, 12.096], [9.245, 4.48, 7.995], [2.243, 1.184, 7.677], [7.773, 6.522, 7.362], [8.873, 6.662, 11.407], [3.916, 7.877, 11.698], [9.147, 3.828, 6.486], [1.614, 5.299, 5.228], [5.58, 2.823, 12.738], [8.038, 7.598, 5.025], [1.598, 0.23, 5.275], [6.657, 4.666, 8.622], [1.607, 3.85, 6.033], [4.051, 5.562, 8.544], [10.165, 6.702, 6.391], [6.602, 9.758, 5.504], [7.252, 1.136, 10.687], [1.216, 6.734, 5.951], [1.989, 0.579, 16.049], [5.132, 7.241, 12.626], [5.072, 9.752, 9.453], [2.69, 1.112, 6.108], [6.065, 5.944, 12.16], [2.832, 6.639, 11.646], [9.378, 9.628, 11.155], [4.541, 8.461, 10.287], [1.612, 9.42, 11.151], [8.066, 5.465, 8.542], [4.566, 3.759, 10.225], [8.541, 0.474, 11.405], [8.619, 6.443, 5.989], [5.19, 9.317, 7.876], [2.451, 5.576, 8.299], [8.099, 9.102, 5.655], [5.012, 3.429, 22.828], [3.542, 6.929, 24.216], [2.246, 1.682, 24.591], [1.205, -0.113, 19.046], [4.688, 8.679, 24.641], [6.41, 5.202, 20.902], [-0.379, 1.374, 17.214], [7.541, 3.43, 22.638], [6.416, 1.651, 20.98], [6.128, 5.179, 23.119], [0.877, 1.682, 23.116], [1.4, 1.659, 20.946], [8.943, 5.058, 20.364], [2.493, 5.052, 18.781], [0.879, 8.681, 23.114], [0.076, 5.321, 19.06], [9.94, 1.679, 24.642], [2.419, -0.22, 20.633], [1.132, 3.349, 16.054], [2.247, 8.684, 24.588], [2.245, 5.185, 24.59], [3.542, -0.071, 24.218], [7.73, 3.457, 20.575], [9.211, 6.942, 18.698], [2.333, 3.578, 20.502], [8.599, 5.912, 15.927], [0.747, 3.329, 19.176], [3.761, 5.066, 20.959], [5.035, 8.868, 19.26], [2.292, 6.931, 22.631], [3.562, 8.588, 20.695], [4.686, 5.178, 24.641], [6.518, 3.349, 19.017], [7.496, 5.182, 24.595], [4.112, 0.326, 19.82], [5.392, 1.648, 19.046], [-0.238, 3.432, 22.829], [3.544, 3.381, 14.745], [-0.237, 6.931, 22.828], [9.94, 8.681, 24.641], [8.792, 6.93, 24.221], [0.665, 8.839, 17.122], [8.917, 1.734, 20.371], [5.002, 4.888, 19.254], [1.009, 8.785, 21.028], [-0.056, 8.603, 19.246], [3.54, 3.428, 24.219], [7.542, -0.069, 22.637], [6.334, 8.726, 20.973], [7.498, 1.683, 24.596], [7.543, 6.93, 22.637], [0.01, 1.51, 19.182], [1.116, 5.217, 20.985], [6.129, 1.681, 23.121], [0.686, 5.628, 16.973], [1.138, 2.238, 13.702], [6.88, 8.012, 18.652], [2.291, -0.069, 22.632], [5.014, -0.069, 22.829], [8.794, -0.071, 24.22], [-0.237, -0.069, 22.825], [0.877, 5.182, 23.115], [2.732, 6.749, 20.521], [4.688, 1.68, 24.646], [6.13, 8.68, 23.118], [7.725, -0.179, 20.482], [5.016, 6.93, 22.828], [8.792, 3.43, 24.223], [7.497, 8.683, 24.594], [7.716, 6.898, 20.251], [2.289, 3.431, 22.635], [9.939, 5.181, 24.644], [6.47, -0.045, 18.949], [2.906, 7.265, 17.105], [3.849, 9.459, 17.605], [2.659, 8.702, 14.982], [4.489, 6.852, 19.234], [8.878, -0.151, 16.709], [7.459, 0.728, 16.483], [7.406, 6.921, 17.08], [0.266, 4.926, 14.281], [1.203, 7.074, 19.215], [1.882, 4.03, 13.942], [9.791, 4.475, 15.983], [9.789, 0.123, 15.11], [2.354, 9.287, 16.548], [8.881, 8.596, 20.646], [2.577, 5.571, 15.082], [8.342, 8.603, 16.598], [4.223, 4.582, 17.051], [2.593, 5.592, 16.884], [6.044, 7.117, 16.097], [9.098, -0.273, 18.698], [3.97, 3.012, 19.507], [5.025, 1.904, 17.027], [6.862, 5.678, 18.311], [0.546, 1.619, 15.369], [5.114, 3.17, 15.768], [6.489, 4.17, 15.933], [9.277, 2.953, 15.224], [5.787, 2.273, 14.252], [9.365, 4.104, 17.696], [10.457, 6.248, 11.669]]}, "run_times": ["melt and quench of 2 cells with the learned potential PET-MAD, 64 runs (175 atoms): 2,221 to 6,387 s each on 4 vCPUs (AMD EPYC, Intel Xeon).", "r²SCAN relaxation, 128 runs (175 atoms): 112 to 1,471 s each on 16 vCPUs (AMD EPYC, Intel Xeon).", "HSE06 single point, 4 runs (175 atoms): 628 to 1,194 s each on 16 vCPUs (AMD EPYC, Intel Xeon)."]}